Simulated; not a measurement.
{"film": "amorphous Ga–Zn oxide (Ga:Zn = 1:5)", "defect": "one H in an oxygen vacancy", "method": "Plane-wave PAW DFT in VASP 6.6.1, with the potentials In_d, Ga_d_GW, Zn, O and H, at 450 eV, in a periodic amorphous cell of about 72 metal atoms, made self-consistent at the one k-point (¼, ¼, ¼). Each run begins with a rough one in PBEsol, which in a charged cell gives a BRMIX warning, as it starts from neutral atoms. Every run is a single point at a structure that r²SCAN relaxed in our DFT code, in a cell that a learned potential had quenched. A defect's structure is a minimum from a search about one site. It needn't be the lowest there, nor its charge the stable one. The cell has one defect for about 100 O, and a uniform background cancels any charge. Its O are matched to the perfect film's by the least movement, which also names any vacant site, and a distance from the defect is from the nearest of that site and its H. r²SCAN and LAK are meta-GGAs, and HSE06 is a screened hybrid. A quadrupole coupling, as NMR sees it, is C_Q = eQV_zz/h, where V_zz is the largest principal value in size of the electric field gradient at the nucleus, with the atoms at rest and no spin. η is that tensor's asymmetry, from 0 to 1, and near 1 the sign of C_Q means little. Q is 2.85783 for ²H, −25.58 for ¹⁷O, 772 for ¹¹⁵In, 107 for ⁷¹Ga and 122 for ⁶⁷Zn, in mb (Pyykkö, Mol. Phys. 116, 1328, 2018), the last good to 8%. The cores are frozen, so their polarisation is left out. The atoms described are any H, any hydroxyl's O, the nearest metal to any H on metal and, where electrons are trapped, the nearby metal or pair of metals whose spheres gain most s electrons in r²SCAN. Beside an H, those must also match the metals that hold the electrons in our DFT code. If that leaves no O or no metal, the most changed one is added, which is that within 4 Å whose 1s level the defect moves most, up or down. In, Ga and Zn count as bonded to O within 2.65, 2.35 and 2.5 Å, and to H within 2.45, 2.2 and 2.25, and H to O within 1.3.", "film's_making": "The film is modelled by 7 cubic, periodic and stoichiometric cells of 150 atoms, with no surface and no hydrogen of their own. A learned potential cooled each from a melt, at 30 K/ps from 1,900 to 700 K, at no pressure. Most compositions were cooled more slowly, but those like this one then tend to crystallise. 1 more of this film's cells was dropped for beginning to crystallise. r²SCAN relaxed the cells to zero pressure, though a cube keeps a shear stress of about 1 GPa, and aged them: it put a vacancy (neutral, and +2) or a proton at each O, or a hydride beside each metal atom, relaxed, undid that and relaxed again, and kept any form that was over 0.04 eV lower with no O–O or metal–metal bond. A wider search can still find lower ones. A sputtered or ALD film isn't made so, and its structure may differ.", "known_errors": "Against PySCF's r²SCAN with all electrons in 11 small molecules, the gradients at In, Ga and Zn were on average 10 to 12% too small with the usual potentials, and 2 to 4% with semicore ones, which free the next s and p shells. With either they were about 4% too small at O, and 3% too large at H. In four cells of amorphous InGaZnO₄, semicore potentials raised In's by 10%, Ga's by 9% and Zn's by 4%. No value here is corrected for that. In five defects' cells with the usual potentials, a cutoff of 600 eV or four k-points moved an element's in r²SCAN by under 1% on average. No larger cell was tried, and no second code has repeated a film.", "lab_check": "Against seven measured couplings of Zn, Ga and O in crystalline oxides and hydroxides, r²SCAN's median miss was 20%, which misses our bar of 15%, LAK's 20% and HSE06's 18%. r²SCAN's were 20 to 26% too small at three Ga, 43% at the one Zn, and up to 17% too large at three O. With semicore potentials, which we tried afterwards, its median miss was 18%. We found none at In or H, or in a film.", "series": "Quadrupole couplings: single H atoms in oxygen vacancies in amorphous Ga–Zn oxide (Ga:Zn = 1:5)", "cell": {"name": "cell 6, site 113", "atoms_with_no_defect": "Ga12 Zn60 O78", "side_Å": 12.24, "film's_density_g/cm³": 5.27}, "charge": "−1", "hydrogen_is": "H on metal", "metals_about_the_vacant_site_in_the_perfect_film": "GaZn3", "atoms_within_4_Å_of_the_defect_or_described_below,_by_their_numbers_in_this_cell,_xyz_in_Å": "the vacant site: 0.35 0.71 1.21; H 149: 0.00 0.00 0.00; Ga 0: 0.12 2.27 1.31; Zn 58: 1.31 -1.03 0.29; Zn 53: -1.53 -0.03 0.84; Zn 52: 1.25 0.58 2.70; O 79: -1.70 1.75 1.58; Ga 11: -0.58 -1.34 -1.87; O 102: -1.98 -1.26 -0.62; O 110: 1.17 -1.40 2.16; Zn 35: 1.54 1.41 -1.49; O 137: 0.42 2.62 -0.52; O 119: 0.27 0.15 -2.64; O 117: 0.37 -2.54 -0.74; O 97: 2.71 0.05 -0.63; O 94: 0.06 0.76 4.35; O 74: -2.08 -0.84 2.54; Zn 27: 3.65 0.70 1.06; Zn 64: -0.49 -2.03 2.85; O 93: 3.19 0.06 2.85; Zn 45: -1.91 0.63 3.81; O 115: 0.28 4.12 1.85; Zn 70: -1.54 -3.20 -0.11; Zn 33: 2.17 3.66 2.45; O 92: -1.99 2.34 -2.45; O 108: 3.79 2.56 1.83", "about_this_form": ["In r²SCAN this form's highest filled level lies over the conduction edge or within 0.3 eV of it, so in a larger cell the band may take its electrons.", "Its H is bonded as at charge +1, and metals nearby trap the two further electrons. Except in Ga-rich films with no In, such forms nearly always lie over their site's form at +1 in HSE06, even with the Fermi level at the conduction edge."], "nuclei": [{"nucleus": "²H of atom 149", "is": "an H on metal", "neighbours_(and_how_many_O_each_metal_has)": "Zn at 1.69 Å (3 O), Zn at 1.74 Å (3 O); nearest O at 2.42 and 2.66 Å", "C_Q_MHz": {"r²SCAN": 0.05, "LAK": 0.052, "HSE06": 0.053}, "η": {"r²SCAN": 0.22, "LAK": 0.23, "HSE06": 0.24}}, {"nucleus": "¹⁷O of atom 115", "is": "the most changed O within 4 Å", "neighbours_(and_how_many_O_each_metal_has)": "Ga at 1.94 Å (3 O), Zn at 1.99 Å (4 O), Zn at 2.04 Å (4 O), Zn at 2.05 Å (4 O)", "from_the_defect_Å": 3.47, "in_the_perfect_film": "Ga at 1.86 Å (4 O), Zn at 2.02 Å (4 O), Zn at 2.11 Å (4 O), Zn at 2.14 Å (4 O)", "moved_from_there_Å": 0.22, "in_the_perfect_film_in_r²SCAN": {"C_Q_MHz": -1.58, "η": 0.08}, "C_Q_MHz": {"r²SCAN": 1.79, "LAK": 1.7, "HSE06": 1.81}, "η": {"r²SCAN": 0.17, "LAK": 0.19, "HSE06": 0.18}}, {"nucleus": "⁶⁷Zn of atom 58", "is": "the nearest metal to an H on metal", "neighbours": "O at 1.91, 1.99 and 2.05 Å; H at 1.69 Å; nearest metal Ga at 2.89 Å", "from_the_defect_Å": 1.69, "in_the_perfect_film": "O at 1.91, 1.96, 2.04 and 2.16 Å; nearest metal Zn at 2.84 Å", "moved_from_there_Å": 0.17, "in_the_perfect_film_in_r²SCAN": {"C_Q_MHz": 29.8, "η": 0.91}, "C_Q_MHz": {"r²SCAN": -16.5, "LAK": -16.6, "HSE06": -17.1}, "η": {"r²SCAN": 0.81, "LAK": 0.82, "HSE06": 0.8}}, {"nucleus": "⁷¹Ga of atom 0", "is": "a metal with a share of the trapped electrons", "neighbours": "O at 1.89, 1.92 and 1.94 Å; nearest metal Zn at 2.46 Å", "from_the_defect_Å": 1.58, "in_the_perfect_film": "O at 1.81, 1.86, 1.86 and 1.87 Å; nearest metal Zn at 2.73 Å", "moved_from_there_Å": 0.67, "s_electrons_gained_in_r²SCAN": 0.1, "in_the_perfect_film_in_r²SCAN": {"C_Q_MHz": 12.9, "η": 0.69}, "C_Q_MHz": {"r²SCAN": -18.4, "LAK": -20.0, "HSE06": -19.7}, "η": {"r²SCAN": 0.49, "LAK": 0.46, "HSE06": 0.46}}, {"nucleus": "⁶⁷Zn of atom 52", "is": "a metal with a share of the trapped electrons", "neighbours": "O at 2.01, 2.04 and 2.05 Å; nearest metal Ga at 2.46 Å", "from_the_defect_Å": 1.75, "in_the_perfect_film": "O at 1.94, 1.94, 2.01 and 2.05 Å; nearest metal Zn at 2.84 Å", "moved_from_there_Å": 0.43, "s_electrons_gained_in_r²SCAN": 0.07, "in_the_perfect_film_in_r²SCAN": {"C_Q_MHz": 21.5, "η": 0.9}, "C_Q_MHz": {"r²SCAN": -16.8, "LAK": -17.6, "HSE06": -18.0}, "η": {"r²SCAN": 0.79, "LAK": 0.8, "HSE06": 0.77}}], "other_atoms_within_4_Å": {"columns": "the atom (and its neighbours), its distance from the defect in Å, C_Q in MHz in the perfect film in r²SCAN, the same here in r²SCAN, LAK and HSE06, and η here in r²SCAN", "rows": ["Zn 53 (3 O and 1 H, was 4 O) 1.74 19.7 32.1 32.7 32.5 0.57", "O 79 (GaZn2, was Ga2Zn2) 2.33 -1.91 3.10 2.93 3.20 0.86", "Ga 11 (4 O) 2.37 18.4 16.7 16.6 17.5 0.21", "O 102 (GaZn3) 2.43 -3.14 -3.27 -3.14 -3.41 0.78", "O 110 (Zn4) 2.46 3.09 2.36 2.28 2.39 0.87", "Zn 35 (4 O) 2.57 19.0 17.9 18.3 18.3 0.94", "O 137 (GaZn2) 2.58 4.29 4.91 4.61 5.01 0.37", "O 119 (GaZn3) 2.66 -2.83 2.94 2.87 3.03 0.92", "O 117 (Ga2Zn2) 2.67 3.74 3.59 3.50 3.65 0.79", "O 97 (Zn4) 2.78 -2.00 -1.81 -1.71 -1.86 0.40", "O 94 (GaZn3) 3.16 2.43 -2.27 -2.20 -2.39 0.88", "O 74 (Zn4) 3.17 -0.97 -1.94 -1.88 -1.96 0.60", "Zn 27 (4 O) 3.30 -18.4 -18.3 -18.6 -19.0 0.34", "Zn 64 (4 O) 3.30 11.0 12.1 12.3 12.3 0.90", "O 93 (Zn4) 3.34 -1.53 -1.24 -1.28 -1.30 0.55", "Zn 45 (4 O) 3.45 20.3 20.6 21.2 21.2 0.53", "Zn 70 (4 O) 3.56 35.4 33.6 34.2 34.1 0.65", "Zn 33 (4 O) 3.68 18.0 16.6 16.9 16.8 0.62", "O 92 (GaZn3) 3.93 -3.40 -3.68 -3.50 -3.81 0.75", "O 108 (Zn4) 3.95 2.52 2.50 2.40 2.52 0.71"]}, "run_times": ["r²SCAN ground state, with core levels and field gradients, in VASP, 2 runs (150 atoms): 359 to 452 s each on 16 vCPUs (AMD EPYC, Intel Xeon).", "LAK ground state, with core levels and field gradients, in VASP (150 atoms): 421 s on 16 vCPUs (AMD EPYC).", "HSE06 ground state, with core levels and field gradients, in VASP (150 atoms): 2,254 s on 16 vCPUs (Intel Xeon)."]}